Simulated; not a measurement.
{"formula": "AgTaO3", "space_group": "R-3c", "property": "relaxed structure and ground state", "method": {"name": "MS2", "program": "VASP 6.6.1", "in_general": "The crystal is relaxed with density functional theory in VASP, a plane-wave PAW code, using MS2, a meta-GGA functional, with spin. DFT starts from a learned potential's guess (PET-MAD or PET-OMat) where that lies near the starting structure, and from the starting structure too where the guess goes far. A few collinear magnetic orders are tried wherever a moment survives, and the relaxation keeps the starting symmetry unless such an order lowers it. All this is at 0 K, for perfectly ordered crystals, without zero-point energy, spin–orbit coupling, a Hubbard U or long-range dispersion forces. VASP gives the energies, forces and stresses, and our own optimiser moves the atoms and the cell, with the stress corrected for the finite cutoff. In our tests, runs on one structure settled in states up to 0.17 eV per atom apart, and volumes were up to 8% too small."}, "values": {"volume_Å3_per_atom": 12.03, "density_g_per_cm3": 9.3, "formation_energy_eV_per_atom": -1.993, "band_gap_eV": 1.99, "least_direct_gap_eV": 2.08, "magnetic_order": "none"}, "structure": {"cell": {"a": 5.503, "c": 13.761}, "sites": [["Ag", "6a", 0, 0, 0.25], ["Ta", "6b", 0, 0, 0], ["O", "18e", 0.4395, 0, 0.25]], "relaxed_in": "MS2", "starting_structure": "a measured one from the Crystallography Open Database", "before_relaxation": {"space_group": "R3c", "cell": {"a": 5.528, "c": 13.716}, "sites": [["Ag", "6a", 0, 0, 0], ["Ta", "6a", 0, 0, 0.2492], ["O", "18b", 0.0097, 0.4499, 0.4982]]}}, "measured": ["Measured at an unlisted temperature, in space group R3c: a = 5.528 Å and c = 13.716 Å (Zeitschrift für Kristallographie 177, 53, 1986; COD 8103400). The relaxed volume is 0.6% smaller. The relaxed crystal is more symmetric than the measured one: its cell's shape differs by strains of up to 0.5%, and its atoms are displaced by up to 0.06 Å."], "notes_on_the_results": {"notes": ["Relaxed AgTaO₃: space group R-3c, 10 atoms in the primitive cell, 12.03 Å³ per atom, 9.30 g/cm³", "The crystal began in space group R3c with 10 atoms in the primitive cell, and ended within 0.03 Å of this higher symmetry.", "Neighbours: Ag has 9 O (3 at 2.42 and 6 at 2.81 Å) [3 more O at 3.08 Å]. Ta has 6 O at 1.99 Å [TaO₆ octahedron]. O has 2 Ta at 1.99 Å (161° apart) and 3 Ag (1 at 2.42 and 2 at 2.81 Å). The shortest Ag–Ta distance is 3.38 Å, Ag–Ag 3.92 Å and Ta–Ta 3.92 Å.", "Formation energy: −1.993 eV per atom, from fcc Ag (space group Fm-3m), bcc Ta (space group Im-3m) and O₂ molecules.", "Magnetism: no moments survive from a start with parallel spins.", "Band gap (MS2): 1.99 eV, indirect, from a point near k = (0.51, 0, 0.05) to the zone-boundary point k = (0, 0.5, 1). The least direct gap is 2.08 eV, at the zone-boundary point k = (0, 0.5, 1). Here k is in the reciprocal axes of the conventional cell."]}, "run_times": {"this_calculation": ["VASP, MS2 single point (10 atoms, 50 k-points, spin-polarised, light settings): 2.5 min on 4 vCPUs (Intel Xeon).", "The learned potential PET-OMat, finite-difference Hessian to precondition DFT's relaxation, 2 runs (10 atoms): 10 to 11 s each on 4 vCPUs (AMD EPYC).", "VASP, MS2 relaxation (10 atoms, 50 k-points, 7 steps): 8.9 min on 4 vCPUs (Intel Xeon).", "VASP, MS2 relaxation (10 atoms, 196 k-points, 3 steps): 3.4 min on 16 vCPUs (AMD EPYC).", "VASP, MS2 single point with band energies (10 atoms, 4×4×4 k-mesh, bands at 80 k-points): 9.3 min on 4 vCPUs (AMD EPYC).", "Together these used 2.3 vCPU-hours."]}}